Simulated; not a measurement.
{"formula": "BiTeSe", "space_group": "C2/m", "property": "Bader charges", "method": {"name": "r²SCAN+rVV10, with Bader's analysis of the density", "program": "our DFT code", "known_error": "In our tests on over 100 crystals, our DFT code's and VASP's mean charges of an element differed by 0.01 e in the median, and by about 0.3 e at most, in perchlorates, where our DFT code's match a calculation with all the electrons."}, "notes": ["A Bader charge is not an oxidation state: in a salt it's usually smaller, and in an alloy it also counts how the atoms share the space.", "Our own script averages the atoms' charges, and gives any maximum of the density on a bond between two like atoms of a non-metal or metalloid to those atoms.", "The values leave out spin–orbit coupling.", "The remaining notes are on the crystal's structure and ground state.", "The ground state's two gaps alone don't show whether spin–orbit coupling has inverted the bands.", "Without spin–orbit coupling, the gap in r²SCAN+rVV10 of a compound of Pb, Bi or Po can be far wider than the real one, as it is in PbTe and Bi₂Te₃.", "With spin–orbit coupling a gap in r²SCAN+rVV10 is usually too narrow, unless the bands are inverted, so it needn't be nearer the real one than the gap without."], "values": {"mean_charges_e": {"Bi": 0.98, "Te": -0.24, "Se": -0.74}, "mean_basin_volumes_Å3": {"Bi": 25.8, "Te": 36.3, "Se": 31.1}}, "structure": {"cell": {"a": 11.314, "b": 4.32, "c": 9.125, "beta": 123.33}, "sites": [["Bi", "4i", 0.2113, 0, 0.1636], ["Te", "4i", 0.1356, 0, 0.5383], ["Se", "4i", 0.4224, 0, 0.111]], "relaxed_in": "r²SCAN+rVV10", "starting_structure": "a calculated one from the Alexandria database"}, "ground_state": {"method": "r²SCAN+rVV10", "program": "our DFT code", "energy_above_hull_meV_per_atom": 43, "magnetic_order": "none"}, "run_times": {"this_property": ["Our DFT code, r²SCAN+rVV10 single point with Bader charges (6 atoms, 240 k-points): 25 s on 4 vCPUs (AMD EPYC)."]}}